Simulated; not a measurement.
{"formula": "AuInS2", "space_group": "I-42m", "property": "relaxed structure and formation energy", "method": {"name": "r²SCAN+rVV10", "program": "dft"}, "notes": ["A learned potential took the relaxation's first steps, and DFT finished it. No distortion of lower symmetry was looked for, except any that an order of spins or orbitals brings, so the crystal may be unstable against one.", "The values with spin–orbit coupling rest on a further run, with no atom moved. All the others leave it out.", "The hull is built from a list of measured and predicted phases of these elements, in the same method. Most of those were relaxed by a learned potential and then loosely by DFT, which in a few left the potential's cell as it was.", "In our tests the cohesive energies of 22 transition metals missed by 0.4 eV per atom on average, and a compound carries its elements' errors in proportion.", "The formation energy is relative to fcc Au, fcc In and orthorhombic S₈.", "The gap in r²SCAN+rVV10 is typically 20 to 30% too narrow, by our tests.", "With spin–orbit coupling a gap in r²SCAN+rVV10 is usually too narrow, so it needn't be nearer the real one than the gap without."], "structure": {"cell": {"a": 5.583, "c": 12.923}, "sites": [["Au", "4e", 0, 0, 0.1105], ["In", "4d", 0, 0.5, 0.25], ["S", "8i", 0.2092, 0.2092, 0.3701]], "relaxed_in": "r²SCAN+rVV10", "before_relaxation": {"source": "a calculated one from the Open Quantum Materials Database", "space_group": "I-42m", "cell": {"a": 5.684, "c": 13.357}, "sites": [["Au", "4e", 0, 0, 0.1111], ["In", "4d", 0, 0.5, 0.25], ["S", "8i", 0.2124, 0.2124, 0.3665]]}}, "values": {"formation_energy_eV_per_atom": -0.448, "energy_above_hull_meV_per_atom": 60, "cohesive_energy_eV_per_atom": 3.6, "band_gap_eV": 2.24, "gap_is_direct": false, "least_direct_gap_eV": 2.69, "density_g_per_cm3": 6.2, "volume_Å3_per_atom": 25.18, "magnetic_order": "none", "formation_energy_with_spin_orbit_eV_per_atom": -0.44, "band_gap_with_spin_orbit_eV": 2.09, "least_direct_gap_with_spin_orbit_eV": 2.56, "dimensions_of_bonding": 3, "is_polar": false, "nearest_neighbours_Å": {"Au–S": 2.31, "In–S": 2.53}, "neighbours": {"Au": "2 S at 2.31 Å (168° apart) and 1 Au at 2.86 Å", "In": "4 S at 2.53 Å [InS₄ tetrahedron, angles 104 to 112°]", "S": "1 Au at 2.31 Å and 2 In at 2.53 Å"}, "shortest_distances_of_other_pairs_Å": {"Au–In": 3.32, "In–In": 3.95}, "lowest_mixture_of_other_formulas": [{"formula": "In2S3", "space_group": "I4_1/amd", "share_of_atoms": 0.625, "formation_energy_eV_per_atom": -0.772, "structure_is_from": "the Materials Project"}, {"formula": "AuS", "space_group": "C2/m", "share_of_atoms": 0.25, "formation_energy_eV_per_atom": -0.089, "structure_is_from": "our own calculations"}, {"formula": "Au", "share_of_atoms": 0.125}], "energy_above_that_mixture_meV_per_atom": 57}, "notes_on_the_results": {"notes": ["Through its 4 S, In shares corners with 4 In (In–S–In 102°). That count leaves out Au.", "The crystal lies 60 meV per atom above another structure of this formula, one from OQMD in space group R-3m. That structure has a formation energy of −0.509 eV per atom and 23.4 Å³ per atom, and is listed with 4 atoms in its primitive cell. On its own mesh of k-points, that structure's gap is 1.3 eV in r²SCAN+rVV10.", "No moments survive from a start with parallel spins.", "The band gap is indirect, from a point near k = (0.2, 0, 1) to Γ. The least direct gap lies at Γ. Here k is in the reciprocal axes of the conventional cell."], "on_the_method": {"known_error": "On compounds with a large volume per atom in our tests, it missed measured formation enthalpies by 0.06 eV per atom and volumes by 1.7% on average. Its competing phases and elements may have used any of our builds. Put on one zero, their energies agreed within 0.13 meV per atom in nine of ten, but about one magnetic run in fifty ended in another state."}}, "run_times": {"relaxation_and_ground_state": ["The learned potential PET-MAD, first guess at the structure, which DFT may not use (8 atoms): 13 s on 4 vCPUs (Intel Xeon).", "r²SCAN+rVV10 single point, 3 runs (8 atoms): from 15 s (32 k-points) to 19 s (75 k-points, spin-polarised) on 4 vCPUs (Intel Xeon), summing to 52 s.", "r²SCAN+rVV10 relaxation (8 atoms, 75 k-points, 7 steps): 24 s on 4 vCPUs (Intel Xeon).", "r²SCAN+rVV10 single point with band energies, 2 runs (8 atoms, 75 k-points): 15 s (bands at 10 k-points) and 19 s (bands at 35 k-points) on 4 vCPUs (Intel Xeon).", "r²SCAN+rVV10+SOC single point with band energies (8 atoms, 32 k-points, bands at 9 k-points): 21 s on 4 vCPUs (Intel Xeon).", "r²SCAN+rVV10+SOC single point with band energies (8 atoms, 32 k-points, with a search for the band edges over many further k-points): 24 s on 16 vCPUs (Intel Xeon).", "Together these used 16 vCPU-minutes."]}}